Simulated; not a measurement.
{"material": "amorphous ZrSiO₄", "defect": "V in place of Zr", "method": "These results are calculated by density functional theory, in the hybrid HSE06 unless a key names another functional. The film is modelled by 6 periodic cells, with no surface, which were chosen from 8 for a low energy, a wide gap and few dangling bonds. First the learned potential PET-MAD-S 1.6 quenched them from the melt at about 70 K/ps, with springs to keep hot anions from pairing. r²SCAN then aged each by keeping whichever of over 100 local disturbances lowered it, and r²SCAN+rVV10 relaxed it to zero stress. Plain r²SCAN then relaxed its atoms once more. Each site is a random Zr atom of a cell. The film only relaxes about the defect, and isn't melted or annealed with it, so an impurity that was there during growth may be bonded otherwise. Our plane-wave PAW DFT code relaxed each charge at fixed volume and spin, first in r²SCAN (500 eV) from distorted starts and from the neighbouring charges' structures, and then in HSE06 (450 eV) from the best of those, at Γ. Spin–orbit coupling and zero-point motion are left out. Charged cells have Kumagai and Oba's correction, and vertical levels that of Gake et al., both in our own code, with the film's dielectric constants from perturbation theory in r²SCAN, at Γ in one to three of its cells.", "known_error": "In our tests, mostly on vacancies, H and main-group guests in oxides and nitrides, a site's thermodynamic level in HSE06 moved by 0.05 eV in VASP at the same structures (root mean square), by 0.2 in a cell four times as large, and by 0.2 with 60% more starts, which moved a mean of six sites by 0.1. Most hardly moved, and a few by 1 eV or more. Those starts moved HSE06's vertical levels by 0.4 eV, and formation energies in both HSE06 and r²SCAN by 0.2, apart from two sites in Si₃N₄. Where we compared them, HSE06's gaps of such cells lay from about 1.5 eV under measured ones (SiO₂ and AlN) to about 1 over (Nb₂O₅), so whether a level near an edge is in a real film's gap isn't settled.", "check_against_measurements": "In HSE06, eleven vertical levels in amorphous oxides were 0.9 eV from measured absorption, photoemission and detrapping energies (root mean square), which misses our bar of 0.6, though an absorption also has the attraction that these leave out. The error in a change was 1.2 eV, against 2.1 for predicting none. HSE06's thermodynamic levels in two silicate glasses failed against redox potentials in melts: under 80% of pairs were in order, and changes were worse than predicting none. A melt compensates each charge and these cells don't, and the errors follow the defect's charge, by about 1 eV for each unit.", "definitions": "A level is the Fermi level at which two relaxed charges are equal in energy, whatever barrier lies between them. A vertical level keeps the atoms of its first charge, and has no attraction between electron and hole. Each method's edges are its own highest filled and lowest empty levels of the same cell with nothing added. They can be tail states, and they and the film's own traps can lie on the miscoordinated atoms that a fast quench leaves. U is the level at which a charge gains an electron less that at which it loses one. It is given only at sites where every carrier is on or beside the defect, and the spin on the V changes in both steps with no bond between anions made or broken, so its mean needn't be the difference of the mean levels. A carrier counts as spread if under about half of it lies in a sphere of 15 atoms' volume. So small a cell can't hold a shallow, hydrogen-like state. A state with no unpaired electron is spin-restricted. Each method has its own state of each charge, which is the lowest that it found, except that one with a spread carrier has to be 0.7 eV lower to count, and one with a carrier trapped elsewhere 0.5 eV. Charges that weren't tried can be lower, as the film itself can trap further carriers. A bond is any contact within 0.45 Å of the covalent radii's sum that no third atom bridges at over 80°. Formation energies have the Fermi level at the method's own valence edge, and exchange atoms with bcc V and ω-Zr. They leave out what the glass itself gained, where undoing the defect shows a gain. If the V held all the change, its formal valence would be the charge plus 4. An atom's spin or share is that in its Voronoi cell.", "charges_tried": ["+1", "0", "−1", "−2"], "site": "1 of 6", "place_angstrom": [1.34, 6.52, 11.27], "bonds_of_the_Zr_that_was_there_in_r2scan": "O at 1.98, O at 2.07, O at 2.09, O at 2.16, O at 2.30, O at 2.37, O at 2.52 Å", "the_host_cells_atoms_by_number_of_bonds_in_r2scan": {"O": {"2": 33, "3": 36, "4": 3}, "Si": {"4": 18}, "Zr": {"5": 2, "6": 8, "7": 8}}, "structure_before_relaxing_made_from_the_r2scan_host": {"lattice_angstrom": [[11.084, 0.265, -0.068], [0.266, 10.973, -0.042], [-0.077, -0.032, 11.637]], "positions_angstrom": {"O1": [9.82, 7.13, 3.69], "O2": [6.81, 10.39, -0.11], "O3": [0.65, 6.3, 7.88], "O4": [3.04, 5.74, 3.39], "O5": [5.1, 5.88, 1.93], "O6": [3.77, 9.4, 2.96], "O7": [9.84, 10.8, 1.28], "O8": [6.15, 8.23, 4.03], "O9": [10.54, 1.87, 10.4], "O10": [9.14, 4.56, 3.2], "O11": [3.61, 0.54, 6.44], "O12": [2.41, 5.33, 5.92], "O13": [9.44, 2.36, 5.81], "O14": [3.63, 9.75, 8.67], "O15": [0.62, 1.64, 1.38], "O16": [1.26, 1.11, 7.42], "O17": [5.19, 9.36, 6.3], "O18": [3.4, 1.99, 8.78], "O19": [8.19, 1.02, 10.53], "O20": [6.31, 7.93, 1.06], "O21": [9.7, 0.48, 8.25], "O22": [0.41, 2.14, 4.1], "O23": [9.75, 4.09, 0.67], "O24": [5.47, 8.5, 10.26], "O25": [9.22, 1.44, 3.34], "O26": [6.6, 11.03, 8.93], "O27": [5.15, 2.72, 3.49], "O28": [2.81, 7.47, 1.52], "O29": [5.91, 5.91, 10.99], "O30": [4.7, 3.52, 0.77], "O31": [2.58, 11.62, 3.25], "O32": [2.23, 10.15, 1.15], "O33": [3.21, 5.61, 11.14], "O34": [-0.2, 10.83, 5.17], "O35": [10.44, 7.26, 10.0], "O36": [5.66, 1.77, 10.92], "O37": [8.77, 8.61, 8.5], "O38": [7.02, 0.33, 2.56], "O39": [8.23, 7.01, 6.43], "O40": [6.8, 1.05, 5.56], "O41": [7.72, 5.67, 1.35], "O42": [0.64, 8.27, 0.5], "O43": [2.64, 7.86, 10.18], "O44": [11.5, 5.07, 9.98], "O45": [0.98, 8.96, 3.02], "O46": [5.12, 11.03, 4.19], "O47": [3.79, 7.74, 5.06], "O48": [10.28, 8.83, 6.35], "O49": [7.5, 3.05, 1.66], "O50": [4.28, 0.6, 1.42], "O51": [0.59, 4.91, 3.74], "O52": [8.47, 2.7, 8.61], "O53": [1.67, 10.47, 10.31], "O54": [1.19, 5.09, 0.95], "O55": [7.66, 9.38, 6.22], "O56": [7.71, 4.5, 6.45], "O57": [4.53, 4.56, 9.02], "O58": [5.95, 7.52, 7.99], "O59": [5.62, 3.04, 6.74], "O60": [8.12, 8.2, 10.94], "O61": [3.11, 2.89, 6.31], "O62": [2.38, 3.17, 2.58], "O63": [5.27, 5.6, 5.72], "O64": [3.52, 6.6, 7.83], "O65": [8.94, 9.84, 3.62], "O66": [9.41, 5.48, 8.22], "O67": [10.05, 5.34, 5.6], "O68": [1.21, 8.91, 8.28], "O69": [1.12, 7.1, 4.92], "O70": [1.86, 9.39, 5.95], "O71": [2.33, 3.05, 11.3], "O72": [10.15, 9.88, 10.37], "Si73": [9.38, 8.56, 10.0], "Si74": [1.81, 5.68, 4.46], "Si75": [3.42, 10.78, 2.12], "Si76": [9.24, 1.53, 9.41], "Si77": [8.89, 5.51, 6.68], "Si78": [2.78, 1.64, 7.34], "Si79": [8.79, 8.51, 6.91], "Si80": [10.12, 5.56, 3.99], "Si81": [6.32, 6.26, 0.89], "Si82": [6.64, 0.58, 10.47], "Si83": [10.74, 6.03, 8.91], "Si84": [1.71, 8.65, 1.64], "Si85": [10.19, 1.62, 4.61], "Si86": [8.52, 4.29, 1.71], "Si87": [2.29, 9.29, 9.44], "Si88": [1.38, 1.95, 2.82], "Si89": [8.92, 11.12, 2.53], "Si90": [6.65, 8.75, 11.36], "Zr91": [0.4, 3.31, -0.05], "Zr92": [5.95, 7.39, 5.97], "Zr93": [6.93, 10.21, 4.43], "Zr94": [3.6, 9.84, 5.12], "Zr95": [5.77, 2.05, 1.76], "Zr96": [4.45, 6.58, 9.76], "Zr97": [10.69, 8.82, 4.27], "Zr98": [4.88, 1.88, 5.24], "Zr99": [4.35, 7.42, 3.09], "Zr100": [1.96, 7.36, 6.81], "Zr101": [3.2, 4.63, 1.51], "Zr102": [4.08, 3.05, 10.37], "Zr103": [0.37, 10.51, 7.14], "Zr104": [11.0, 0.06, 11.61], "Zr105": [4.13, 4.61, 6.97], "Zr106": [7.69, 2.56, 6.78], "Zr107": [5.52, 9.49, 8.31], "V108": [1.34, 6.52, 11.27]}}, "gap_in_hse06_ev": 5.65, "gap_in_r2scan_ev": 4.43, "levels": [{"charges": "+1/0", "above_valence_edge_in_hse06_ev": 2.16, "below_conduction_edge_in_hse06_ev": 3.49, "above_valence_edge_in_r2scan_ev": 1.72}, {"charges": "0/−1", "above_valence_edge_in_hse06_ev": 3.01, "below_conduction_edge_in_hse06_ev": 2.64, "above_valence_edge_in_r2scan_ev": 2.66}, {"charges": "−1/−2", "above_valence_edge_in_hse06_ev": 4.65, "below_conduction_edge_in_hse06_ev": 1.0, "above_valence_edge_in_r2scan_ev": 3.84}], "vertical_levels": [{"from_charge": "+1", "to_charge": "0", "above_valence_edge_in_hse06_ev": 3.97, "below_conduction_edge_in_hse06_ev": 1.68}, {"from_charge": "0", "to_charge": "+1", "above_valence_edge_in_hse06_ev": 0.58, "below_conduction_edge_in_hse06_ev": 5.07}, {"from_charge": "0", "to_charge": "−1", "above_valence_edge_in_hse06_ev": 4.82, "below_conduction_edge_in_hse06_ev": 0.84}, {"from_charge": "−1", "to_charge": "0", "above_valence_edge_in_hse06_ev": 1.45, "below_conduction_edge_in_hse06_ev": 4.2}, {"from_charge": "−1", "to_charge": "−2", "above_valence_edge_in_hse06_ev": 6.07, "below_conduction_edge_in_hse06_ev": -0.42, "notes_on_hse06": ["Here it lies within the conduction band."]}, {"from_charge": "−2", "to_charge": "−1", "above_valence_edge_in_hse06_ev": 3.06, "below_conduction_edge_in_hse06_ev": 2.59}], "u_by_charge_in_hse06_ev": {"0": 0.85, "−1": 1.64}, "states_in_hse06": [{"charge": "+1", "unpaired_electrons": 0, "lowest_of_the_charges_tried_at_fermi_levels": "below 2.16 eV", "formation_energy_in_r2scan_ev": 1.61, "correction_included_in_hse06_ev": -0.04, "bonds_of_the_added_V": "O at 1.62, O at 1.67, O at 1.78, O at 1.83 Å", "unpaired_electrons_tried_in_either_method": [0], "starts": {"HSE06": 1, "r²SCAN": 12}, "largest_force_ev_per_angstrom": 0.026, "relaxed_positions_of_atoms_that_moved_over_0.15_angstrom": {"O1": [9.75, 7.21, 3.85], "O2": [6.63, 10.65, -0.11], "O3": [0.83, 6.58, 8.19], "O4": [3.03, 5.68, 3.59], "O5": [5.33, 5.87, 2.2], "O8": [6.03, 8.21, 4.26], "O10": [9.05, 4.66, 3.11], "O12": [2.27, 5.26, 6.07], "O14": [3.99, 10.31, 8.97], "O16": [1.26, 1.24, 7.15], "O17": [4.79, 9.25, 6.6], "O18": [3.32, 2.64, 8.3], "O21": [9.86, 0.47, 8.3], "O24": [5.67, 8.63, 10.25], "O26": [6.65, 11.31, 8.79], "O27": [5.15, 2.69, 3.28], "O28": [3.1, 7.39, 1.58], "O29": [5.66, 6.03, 11.16], "O30": [4.5, 3.42, 0.77], "O31": [2.43, 11.47, 3.23], "O32": [2.12, 9.89, 1.15], "O33": [3.1, 5.49, 10.78], "O35": [9.91, 7.21, 9.84], "O36": [5.67, 1.95, 10.86], "O37": [8.54, 9.03, 8.64], "O39": [8.46, 7.01, 6.85], "O41": [7.76, 5.71, 1.17], "O42": [1.05, 7.54, 0.22], "O43": [3.09, 8.03, 9.89], "O44": [11.53, 5.31, 10.25], "O45": [0.8, 8.45, 2.75], "O47": [3.64, 7.73, 5.12], "O48": [10.17, 9.01, 6.46], "O49": [7.38, 3.09, 1.54], "O50": [4.15, 0.51, 1.47], "O54": [1.45, 4.88, 1.01], "O55": [7.45, 9.29, 6.34], "O56": [7.72, 4.53, 6.75], "O57": [4.67, 4.71, 8.96], "O58": [6.01, 7.53, 8.13], "O60": [8.15, 8.56, 11.2], "O61": [3.19, 2.9, 5.81], "O62": [2.39, 3.06, 2.81], "O63": [5.2, 5.47, 5.63], "O64": [3.78, 6.65, 7.54], "O66": [9.87, 5.18, 8.17], "O67": [9.92, 5.25, 5.56], "O68": [1.73, 9.23, 8.06], "O69": [1.04, 7.05, 5.07], "O70": [1.65, 9.38, 5.63], "O71": [2.14, 2.89, 10.8], "O72": [10.38, 9.74, 10.47], "Si73": [9.28, 8.66, 10.05], "Si74": [1.71, 5.62, 4.59], "Si75": [3.29, 10.62, 2.11], "Si77": [9.0, 5.47, 6.83], "Si78": [2.74, 1.84, 7.02], "Si79": [8.72, 8.59, 7.07], "Si82": [6.64, 0.74, 10.36], "Si83": [10.8, 6.16, 9.02], "Si84": [1.77, 8.28, 1.49], "Si87": [2.65, 9.51, 9.41], "Si90": [6.63, 8.96, 11.5], "Zr92": [5.53, 7.31, 6.17], "Zr95": [5.85, 1.78, 1.43], "Zr96": [4.65, 6.76, 9.59], "Zr98": [4.98, 1.79, 5.15], "Zr101": [3.98, 4.12, 2.5], "Zr102": [3.94, 3.31, 10.3], "Zr107": [5.71, 9.61, 8.36], "V108": [1.62, 5.9, 11.44]}}, {"charge": "0", "unpaired_electrons": 1, "carriers": "on or beside the defect", "lowest_of_the_charges_tried_at_fermi_levels": "above 2.16 eV and below 3.01 eV", "formation_energy_in_r2scan_ev": 3.33, "bonds_of_the_added_V": "O at 1.72, O at 1.82, O at 1.85, O at 1.98, O at 2.22 Å", "atoms_with_most_spin": [{"atom": "V108", "spin": 0.99}], "other_minima": [{"uncorrected_energy_over_this_in_hse06_ev": 0.05, "unpaired_electrons": 1}], "unpaired_electrons_tried_in_either_method": [1], "starts": {"HSE06": 2, "r²SCAN": 12}, "largest_force_ev_per_angstrom": 0.012, "relaxed_positions_of_atoms_that_moved_over_0.15_angstrom": {"O1": [9.72, 7.17, 3.92], "O2": [6.63, 10.59, -0.19], "O3": [0.92, 6.49, 8.22], "O4": [3.0, 5.72, 3.56], "O5": [5.24, 5.84, 2.06], "O8": [6.02, 8.19, 4.15], "O11": [3.63, 0.63, 6.25], "O12": [2.29, 5.27, 6.05], "O14": [3.96, 10.16, 8.89], "O15": [0.78, 1.66, 1.38], "O16": [1.29, 1.23, 7.12], "O17": [4.93, 9.34, 6.46], "O18": [3.38, 2.62, 8.22], "O21": [9.91, 0.51, 8.32], "O22": [0.28, 2.05, 4.1], "O24": [5.67, 8.57, 10.19], "O26": [6.64, 11.3, 8.76], "O27": [5.05, 2.76, 3.14], "O28": [2.99, 7.31, 1.46], "O29": [5.78, 5.99, 11.05], "O30": [4.48, 3.39, 0.65], "O31": [2.42, 11.37, 3.24], "O32": [2.07, 9.87, 1.12], "O33": [3.25, 5.44, 10.67], "O35": [9.96, 7.24, 9.76], "O36": [5.69, 1.94, 10.82], "O37": [8.55, 9.07, 8.61], "O38": [7.02, 0.27, 2.42], "O39": [8.58, 6.96, 6.96], "O41": [7.76, 5.69, 1.21], "O42": [0.89, 7.53, 0.28], "O43": [3.05, 7.96, 9.99], "O44": [11.61, 5.37, 10.4], "O45": [0.81, 8.47, 2.81], "O48": [10.24, 8.97, 6.49], "O49": [7.41, 3.08, 1.52], "O50": [4.1, 0.52, 1.41], "O54": [1.84, 4.67, 1.05], "O55": [7.55, 9.18, 6.22], "O56": [7.78, 4.51, 6.82], "O57": [4.75, 4.7, 8.82], "O59": [5.64, 3.0, 6.49], "O60": [8.17, 8.51, 11.15], "O61": [3.18, 2.91, 5.75], "O62": [2.4, 2.95, 3.0], "O63": [5.22, 5.51, 5.57], "O64": [3.79, 6.71, 7.5], "O66": [9.98, 5.1, 8.26], "O67": [9.97, 5.19, 5.62], "O68": [1.66, 9.15, 8.12], "O69": [1.02, 7.06, 5.08], "O70": [1.71, 9.4, 5.68], "O71": [2.16, 2.82, 10.67], "O72": [10.37, 9.78, 10.45], "Si74": [1.7, 5.64, 4.58], "Si75": [3.27, 10.6, 2.05], "Si77": [9.09, 5.41, 6.94], "Si78": [2.76, 1.84, 6.95], "Si79": [8.78, 8.55, 7.07], "Si82": [6.64, 0.72, 10.34], "Si83": [10.9, 6.12, 9.12], "Si84": [1.67, 8.27, 1.48], "Si85": [10.04, 1.58, 4.61], "Si87": [2.62, 9.43, 9.45], "Si88": [1.33, 1.79, 2.93], "Si90": [6.64, 8.92, 11.43], "Zr92": [5.55, 7.35, 6.09], "Zr95": [5.8, 1.87, 1.41], "Zr96": [4.67, 6.72, 9.54], "Zr98": [4.94, 1.83, 4.99], "Zr101": [3.66, 4.18, 2.25], "Zr102": [3.94, 3.31, 10.21], "Zr105": [4.13, 4.49, 6.88], "Zr107": [5.72, 9.6, 8.3], "V108": [1.9, 6.05, 11.55]}}, {"charge": "−1", "unpaired_electrons": 2, "carriers": "on or beside the defect", "lowest_of_the_charges_tried_at_fermi_levels": "above 3.01 eV and below 4.65 eV", "formation_energy_in_r2scan_ev": 5.99, "correction_included_in_hse06_ev": 0.27, "bonds_of_the_added_V": "O at 1.88, O at 1.96, O at 2.01, O at 2.03, O at 2.10 Å", "atoms_with_most_spin": [{"atom": "V108", "spin": 1.86}], "other_minima": [{"uncorrected_energy_over_this_in_hse06_ev": 0.12, "unpaired_electrons": 2}], "unpaired_electrons_tried_in_either_method": [0, 2], "starts": {"HSE06": 3, "r²SCAN": 25}, "largest_force_ev_per_angstrom": 0.038, "relaxed_positions_of_atoms_that_moved_over_0.15_angstrom": {"O44": [11.21, 4.66, 9.78], "O54": [1.2, 5.18, 0.77], "O66": [9.35, 5.6, 8.15], "V108": [1.61, 6.76, 11.57]}}, {"charge": "−2", "unpaired_electrons": 3, "carriers": "on or beside the defect", "lowest_of_the_charges_tried_at_fermi_levels": "above 4.65 eV", "formation_energy_in_r2scan_ev": 9.83, "correction_included_in_hse06_ev": 0.83, "bonds_of_the_added_V": "O at 2.08, O at 2.10, O at 2.11, O at 2.21, O at 2.22 Å", "atoms_with_most_spin": [{"atom": "V108", "spin": 2.71}], "unpaired_electrons_tried_in_either_method": [1, 3], "starts": {"HSE06": 2, "r²SCAN": 23}, "largest_force_ev_per_angstrom": 0.025, "relaxed_positions_of_atoms_that_moved_over_0.15_angstrom": {"O3": [0.72, 6.32, 8.02], "O8": [6.07, 8.19, 4.2], "O14": [3.83, 10.02, 8.91], "O17": [4.8, 9.17, 6.56], "O18": [3.31, 2.57, 8.41], "O33": [3.38, 5.35, 10.99], "O37": [8.6, 8.63, 8.56], "O39": [8.1, 7.08, 6.39], "O42": [0.69, 8.44, 0.39], "O43": [2.89, 7.89, 10.1], "O44": [11.24, 4.79, 9.83], "O46": [5.15, 10.89, 4.33], "O48": [10.11, 8.91, 6.41], "O54": [1.27, 4.99, 0.82], "O55": [7.42, 9.45, 6.39], "O57": [4.77, 4.64, 8.93], "O60": [8.15, 8.3, 11.07], "O61": [3.13, 2.84, 5.94], "O63": [5.19, 5.47, 5.72], "O64": [3.64, 6.58, 7.69], "O66": [9.37, 5.62, 8.14], "O68": [1.51, 9.0, 8.18], "O70": [1.68, 9.33, 5.78], "O71": [2.27, 2.85, 11.07], "Si78": [2.73, 1.76, 7.14], "Si79": [8.63, 8.55, 6.96], "Si87": [2.49, 9.34, 9.47], "Zr92": [5.64, 7.3, 6.11], "Zr96": [4.59, 6.57, 9.69], "Zr97": [10.81, 8.85, 4.36], "Zr102": [3.99, 3.3, 10.38], "Zr105": [4.1, 4.44, 6.99], "V108": [1.74, 6.64, 11.34]}}]}